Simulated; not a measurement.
{"material": "Pnma NiSi(111) on P6/mmm YCo₅(10-10)", "family": "joints between two conductors", "design": {"substrate": "YCo5", "film": "NiSi", "fit": 1}, "method": "One abrupt interface between two stoichiometric slabs in vacuum, at 0 K, with the film strained to the substrate. Indices are on the axes of each space group's standard setting. Each crystal was relaxed beforehand in r²SCAN+rVV10 in VASP. The learned potential PET-MAD ranked its faces and endings, and with D3 chose the arrangement, and but for magnetic metals and some other magnets set the film's thinning and inner displacements and each slab's far face, which DFT holds as they are. r²SCAN+rVV10 in our DFT code (PAW, 480 eV, dipole correction) relaxed up to 6 Å on each side of the interface, and the same atoms of each slab alone, for up to three pairs of endings. The values are those of the pair with the highest work of separation less the cost of its two cuts, which is the potential's less what the bare slabs gain in DFT.", "check_against_measurements": {"summary": "The works were compared with published values for 30 pairs. The 6 pairs of solid elements, whose values rest on estimated surface energies, were 0.27 J/m² off (root mean square), but the 24 of a metal on a carbide, nitride or boride, mostly measured as liquid drops and then raised by 28% (the median by which the solid metals' calculated surface energies exceed their liquids' measured surface tensions), were 1.3 J/m² too high on average, and their differences hardly beat predicting none (1.15 against 1.26 J/m²). The work functions of 41 faces, nearly all of elements, were 0.31 eV off, and 0.11 eV too low on average. Works between other compounds, and the distance, are unchecked. About a fifth of the library was added after this comparison: most of its magnets, ordered alloys and semimetals, every crystal of over 24 atoms, and those with Pr, Nd or a noble gas.", "properties": {"work of separation": {"bar": "missed, with an error in a change of 1.18 J/m², against a bar of 0.45 and 1.44 for predicting no change", "least_change_taken_as_resolved": "1.45 J/m²"}, "contact potential": {"bar": "missed, with an error in a change of 0.41 eV, against a bar of 0.30 and 0.82 for predicting no change", "least_change_taken_as_resolved": "0.45 eV"}}}, "warnings": ["r²SCAN often makes a magnetic metal's moments too large, as it may YCo₅'s.", "Nothing tests how far the two crystals would react in time, or whether this interface could be grown. Other faces, endings or oxygen contents can give very different values."], "caution": "Some of these results are doubtful; see the notes after them.", "substrate": {"formula": "YCo5", "space_group": "P6/mmm", "lattice_lengths_A": [4.921, 4.921, 3.888], "face": "(10-10)", "cells_in_the_ending": 1, "outer_planes_before_relaxing": "Co, Co₂ at 0.7 Å, Co at 1.4 Å, YCo at 2.8 Å", "on_the_relaxed_bare_face": "each element's outermost atom lies at a depth of 0.0 Å for Co and 2.7 Å for Y", "bare_work_function_eV": 4.86}, "film": {"formula": "NiSi", "space_group": "Pnma", "lattice_lengths_A": [5.109, 3.329, 5.567], "face": "(111)", "cells_in_the_ending": 1, "outer_planes_before_relaxing": "Ni₂, NiSi at 1.1 Å, NiSi₂ at 1.4 Å, Si at 1.8 Å", "on_the_relaxed_bare_face": "each element's outermost atom lies at a depth of 0.0 Å for Ni and 0.2 Å for Si", "note": "The lattice lengths are the unstrained crystal's, and the bare levels the strained film's.", "bare_work_function_eV": 4.86}, "fit": "1 cell of NiSi(111) on 2 of YCo₅(10-10), with [01-1] along [1-213], in 38.3 Å² and 76 atoms; the film is strained by +4.6% and −3.7% in the plane and −0.2% along its normal", "values": {"work_of_separation_J_per_m2": 3.95, "shortest_distance_across_A": 2.34, "contact_potential_eV": 0.0}, "standard_errors": {"work_of_separation_J_per_m2": 0.05, "contact_potential_eV": 0.05, "shortest_distance_across_A": 0.05}, "definitions": {"work_of_separation_J_per_m2": "The energy to part the interface into two relaxed slabs, with the film still strained.", "shortest_distance_across_A": "The shortest distance between an atom of the substrate and one of the film.", "contact_potential_eV": "The film's work function less the substrate's, on the bare faces that join.", "standard_errors": "Rough allowances for tied endings, a field in a slab, charge in r²SCAN's bands or a semimetal's gap on the k-mesh. They aren't statistical, and leave out the method's own error."}, "search": ["the learned potential PET-MAD, with D3's dispersion, relaxed 48 placings of 6 pairs of endings, and has a work of separation of 5.05 J/m² for this one", "YCo₅ ends, before relaxing and in one cell of its face, in Co, Co₂ at 0.7 Å, Co at 1.4 Å, YCo at 2.8 Å", "NiSi ends, before relaxing and in one cell of its face, in Ni₂, NiSi at 1.1 Å, NiSi₂ at 1.4 Å, Si at 1.8 Å", "the potential has no spin, and was given Ni in place of Co", "in the search, magnetic YCo₅ kept its bulk's structure throughout"], "other_endings": ["in the same DFT with NiSi ending in Ni, NiSi at 0.8 Å, NiSi₂ at 1.2 Å, Si at 1.5 Å (the cut goes through a plane of Ni₂, and leaves it partly filled, with Ni), which ranks 0.01 J/m² behind: contact potential −0.11 eV and work of separation 3.86 J/m², with a bare work function of 4.75 eV for NiSi and Si–Co nearest across (its joined cell's furthest atom, of Si, moved 1.60 Å; less sure, for a rearranged joined cell)", "in the same DFT with NiSi ending in NiSi, NiSi₂ at 0.4 Å, Si at 0.8 Å, Ni₂ at 1.6 Å, which ranks 0.10 J/m² behind: contact potential −0.06 eV and work of separation 3.86 J/m², with a bare work function of 4.80 eV for NiSi and Si–Co nearest across (its joined cell's furthest atom, of Si, moved 2.56 Å; less sure, for a rearranged joined cell)", "another pair of endings ties with the first, in this ranking or in the potential's alone, so its values could have come first"], "bonding": "shortest distance across 2.34 Å (Si–Co, the film's atom first); contacts within 1.17 times their covalent radii and 0.7 Å of both atoms' shortest: Si–Co 28.7 per nm² at 2.34–2.74 Å, Ni–Co 28.7 per nm² at 2.39–2.73 Å", "magnetism": ["bulk YCo₅ is ferromagnetic, with 0.5 µB on Y (opposed) and 1.7 to 1.8 µB on Co and 7.8 µB for each formula unit, which came lowest from 10 collinear starts in VASP's r²SCAN before it was relaxed, by 117 meV for each magnetic atom; longer and non-collinear orders weren't tried, and the real crystal's may differ", "in our DFT code's spheres, which differ from VASP's, its magnetic atoms nearest the interface have 1.5 to 2.0 µB on Co, against 2.0 to 2.1 µB on Co at the bare face; inside the slab they have 1.8 µB on Co", "with spins started as in the bulk, the joined cell has 48.6 µB, and its parts 49.9"], "moments_of_the_structures_atoms_bohr_magnetons": [-0.21, 1.94, 1.78, 1.85, 1.84, 1.83, -0.24, 1.85, 1.83, 1.87, 1.86, 1.84, -0.21, 1.88, 1.86, 1.93, 1.82, 1.54, -0.21, 1.95, 1.78, 1.85, 1.84, 1.83, -0.25, 1.85, 1.82, 1.85, 1.86, 1.8, -0.21, 1.89, 1.69, 1.61, 2.01, 1.79, -0.0, 0.0, 0.0, 0.0, -0.0, 0.0, 0.0, 0.0, 0.0, 0.0, 0.0, 0.0, -0.0, 0.0, -0.0, 0.0, -0.0, -0.0, -0.0, 0.0, 0.0, -0.0, 0.01, 0.01, -0.0, 0.0, 0.0, -0.0, -0.02, -0.0, -0.03, -0.03, -0.01, -0.0, -0.0, -0.02, 0.01, -0.01, 0.21, 0.03], "structure": {"cell_A": [[3.888, 4.921, 0.0], [-3.888, 4.921, 0.0], [0.0, 0.0, 38.4]], "symbols": "Y Co Co Co Co Co Y Co Co Co Co Co Y Co Co Co Co Co Y Co Co Co Co Co Y Co Co Co Co Co Y Co Co Co Co Co Si Ni Si Si Ni Si Ni Ni Si Ni Si Si Ni Si Ni Ni Si Ni Si Si Ni Si Ni Ni Si Ni Si Si Ni Si Ni Ni Si Ni Si Si Ni Si Ni Ni", "substrate_atoms": 36, "positions_from_the_learned_potential_A": [[0.0, 2.46, 7.65], [-1.94, 4.92, 7.65], [0.0, 0.0, 9.07], [-1.94, 6.15, 9.78], [1.94, 3.69, 9.78], [-0.0, 2.46, 10.49], [0.0, 0.0, 11.91], [1.94, 2.46, 11.91], [-0.0, 2.46, 13.33], [1.94, 3.69, 14.04], [-1.94, 6.15, 14.04], [-0.0, 4.92, 14.75], [-0.0, 2.46, 16.17], [-1.94, 4.92, 16.17], [-0.0, 0.0, 17.6], [-1.94, 6.15, 18.31], [1.94, 3.69, 18.31], [-0.0, 2.46, 19.02], [-0.0, 7.38, 7.65], [1.94, 4.92, 7.65], [-0.0, 4.92, 9.07], [1.94, 6.15, 9.78], [-1.94, 3.69, 9.78], [0.0, 7.38, 10.49], [-0.0, 4.92, 11.91], [-1.94, 2.46, 11.91], [-0.0, 7.38, 13.33], [-1.94, 3.69, 14.04], [1.94, 6.15, 14.04], [-0.0, 9.84, 14.75], [0.0, 7.38, 16.17], [1.94, 4.92, 16.17], [-0.0, 4.92, 17.6], [1.94, 6.15, 18.31], [-1.94, 3.69, 18.31], [-0.0, 7.38, 19.02], [-0.3, 6.15, 30.75], [-0.55, 3.94, 30.57], [-2.81, 4.39, 30.62], [0.07, 1.7, 30.58], [1.73, 6.98, 30.31], [1.67, 4.65, 30.24], [-0.55, 8.1, 29.53], [-1.96, 6.01, 29.12], [-0.23, 4.47, 28.42], [-0.47, 2.22, 28.3], [1.13, 7.33, 28.12], [-3.59, 4.86, 28.11], [1.94, 5.11, 27.91], [1.74, 2.85, 27.76], [-0.49, 6.19, 26.97], [-1.87, 4.08, 26.76], [-0.2, 2.46, 26.05], [3.49, 5.14, 25.82], [1.19, 5.3, 25.7], [0.45, 7.83, 25.6], [2.03, 3.07, 25.48], [-2.05, 5.74, 25.25], [-0.4, 4.14, 24.61], [2.14, 6.92, 24.28], [-0.07, 0.47, 23.56], [-0.29, 8.06, 23.34], [1.28, 3.39, 23.17], [0.42, 5.82, 23.29], [-1.84, 6.08, 23.03], [-1.87, 3.76, 22.87], [-0.17, 2.13, 21.97], [2.13, 5.19, 22.03], [0.22, 8.45, 21.15], [-0.23, 6.22, 21.16], [-2.54, 5.96, 20.49], [0.59, 4.71, 19.74], [-1.39, 4.06, 20.73], [1.96, 6.86, 20.39], [3.3, 5.05, 19.87], [1.87, 3.13, 20.81]], "relaxed_positions_A": [[0.0, 2.46, 7.65], [-1.94, 4.92, 7.65], [0.0, 0.0, 9.07], [-1.94, 6.15, 9.78], [1.94, 3.69, 9.78], [0.0, 2.46, 10.49], [0.0, 0.0, 11.91], [1.94, 2.46, 11.91], [0.0, 2.46, 13.33], [1.93, 3.68, 14.01], [-1.95, 6.14, 14.04], [-0.01, 4.92, 14.77], [-0.03, 2.44, 16.2], [-1.96, 4.92, 16.15], [0.02, -0.0, 17.53], [-1.99, 6.15, 18.43], [1.98, 3.64, 18.2], [-0.01, 2.51, 19.15], [0.0, 7.38, 7.65], [1.94, 4.92, 7.65], [0.0, 4.92, 9.07], [1.94, 6.15, 9.78], [-1.94, 3.69, 9.78], [0.0, 7.38, 10.49], [0.0, 4.92, 11.91], [-1.94, 2.46, 11.91], [0.0, 7.38, 13.33], [-1.95, 3.69, 14.02], [1.94, 6.15, 14.02], [-0.01, 9.86, 14.68], [-0.05, 7.42, 16.14], [1.92, 4.93, 16.12], [-0.04, 4.91, 17.5], [1.91, 6.17, 18.16], [-1.96, 3.7, 18.32], [-0.02, 7.43, 19.02], [-0.29, 6.13, 30.82], [-0.54, 3.93, 30.64], [-2.8, 4.37, 30.69], [0.08, 1.69, 30.65], [1.74, 6.97, 30.39], [1.68, 4.64, 30.31], [-0.54, 8.09, 29.6], [-1.94, 6.0, 29.19], [-0.22, 4.46, 28.49], [-0.46, 2.21, 28.37], [1.14, 7.31, 28.19], [-3.58, 4.85, 28.18], [1.95, 5.1, 27.99], [1.76, 2.84, 27.83], [-0.48, 6.18, 27.04], [-1.86, 4.06, 26.83], [-0.19, 2.45, 26.12], [3.5, 5.13, 25.9], [1.2, 5.29, 25.77], [0.46, 7.82, 25.67], [2.04, 3.06, 25.55], [-2.04, 5.73, 25.32], [-0.37, 4.13, 24.66], [2.16, 6.91, 24.36], [-0.06, 0.48, 23.63], [-0.26, 8.06, 23.41], [1.34, 3.4, 23.22], [0.46, 5.81, 23.34], [-1.82, 6.07, 23.09], [-1.88, 3.75, 22.94], [-0.16, 2.18, 22.08], [2.18, 5.18, 22.06], [0.22, 8.47, 21.21], [-0.18, 6.24, 21.21], [-2.56, 5.95, 20.74], [0.61, 4.74, 19.75], [-1.38, 4.06, 20.79], [1.97, 6.84, 20.41], [3.34, 5.06, 19.85], [1.89, 3.14, 20.77]], "largest_force_eV_per_A": 0.068}, "notes_on_the_results": {"warnings": ["The joined cell has rearranged, moving an atom of Ni in NiSi by 1.6 Å, and another search could end elsewhere.", "Alone, the slab of NiSi has rearranged, moving an atom of Ni by 1.9 Å, much as in the joined cell. Its bare levels are that slab's, and the work is measured against it."]}, "run_times": ["structure search with the learned potential PET-MAD and D3 (76 atoms): 286 s on 16 vCPUs (AMD EPYC).", "r²SCAN+rVV10 relaxation of a slab in our DFT code, 8 runs (36 to 76 atoms): 73 to 3,719 s each on 16 vCPUs (AMD EPYC).", "r²SCAN+rVV10 single point of a slab in our DFT code, 3 runs (76 atoms): 360 to 529 s each on 60 vCPUs (Intel Xeon).", "r²SCAN+rVV10 single point of a slab in our DFT code, 4 runs (36 to 40 atoms): 41 to 154 s each on 16 vCPUs (AMD EPYC)."]}